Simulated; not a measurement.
{"title": "Si dissolved in HfN", "series": ["Guests in HfN, between the sites", "Guests in HfN, on the Hf site", "Guests in HfN, on the N site", "Si in conducting nitrides, between the sites", "Si in conducting nitrides, on a metal's site", "Si in conducting nitrides, on a non-metal's site"], "method": "Plane-wave PAW DFT in our DFT code, in a neutral periodic cell of the ideal crystal, of fixed size, at 0 K, with no zero-point energy or spin–orbit coupling. The learned potentials PET-MAD-S 1.6 and PET-OMat-S 1.0 proposed starting structures, and give none of the values. r²SCAN relaxed them with quicker settings: a 2×2×2 k-mesh, a smearing of 0.2 eV, coarser grids, larger cores for a host's late metals, and plane waves that fade out around 390 eV. r²SCAN's energies are single points at those structures, on a 6×6×6 mesh (interpolated from a coarser one) with that cutoff at 510 eV and a search for lower electronic and magnetic states, and are extrapolated from a smearing of 0.1 eV to none. PBEsol, RPBE and optB86b-vdW gave single points on the coarse mesh, with spin only where r²SCAN has moments and with those structures stretched to each one's own lattice, and take r²SCAN's correction for the mesh.", "definitions": "A solution energy is that of putting one guest atom in the crystal, and is positive where that costs energy. The guest comes from diamond-cubic Si. A removed host atom goes to a reservoir at either of two limits. Each is where the host meets that pure element (hexagonal close-packed Hf; N₂ gas) or, if that comes first, where the other element's vacancies cost nothing. Each method has its own limits, which are named as in r²SCAN. These are outer bounds, which ignore antisites, the host's other compounds and any that the guest would form. A relaxation volume is by how much the defect would swell a free crystal, from the cell's pressure. The strain energy is roughly what that swelling would take off the solution energy, and hasn't been taken off. A route's highest saddle includes the making of any vacancy, and so is its activation energy in equilibrium, along its easiest direction. Routes and sites that aren't listed aren't compared, and may be lower.", "known_errors": "These solution energies haven't been checked against measurements. Interstitials' barriers in compounds haven't been checked against measurements. In compounds, activation energies were on average 51% off the measured ones, and 9 of 10 were too high. That misses our mark for the values. In tests, a final mesh 1.6 times as dense moved 9 solution energies by 0.03 eV on average (0.9% of their size, and 0.06 eV at most). Cells of twice the size moved 15 solution energies by 0.05 eV on average (1.4% of their size, and 0.19 eV at most). VASP in our DFT code's place moved 9 solution energies by 0.01 eV on average (0.3% of their size, and 0.03 eV at most).", "doubts": ["Some of these results are doubtful; see the notes after them."], "host": {"name": "HfN", "structure": "rock salt", "space_group": "Fm-3m (225)", "r²SCAN lattice constants, Å": [4.526, 4.526, 4.526], "r²SCAN bulk modulus, GPa": 282, "supercell": "128 sites, at least 12.8 Å from their images", "formation energy, eV per atom": {"r²SCAN": -1.88, "PBEsol": -1.88, "RPBE": -1.46, "optB86b-vdW": -1.88}, "r²SCAN mean Bader charges, e": {"Hf": 2.02, "N": -2.02}, "r²SCAN chemical potentials, in eV from the pure elements'": {"Hf-rich (where N vacancies cost nothing)": {"Hf": -0.43, "N": -3.33}, "N-rich (where Hf vacancies cost nothing)": {"Hf": -1.31, "N": -2.44}}}, "sites": {"on the Hf site": {"solution energy, eV": {"against pure Hf": {"r²SCAN": 5.04, "PBEsol": 4.51, "RPBE": 4.5, "optB86b-vdW": 4.69}, "Hf-rich (where N vacancies cost nothing)": {"r²SCAN": 4.62, "PBEsol": 4.17, "RPBE": 4.13, "optB86b-vdW": 4.38}, "N-rich (where Hf vacancies cost nothing)": {"r²SCAN": 3.73, "PBEsol": 2.27, "RPBE": 3.36, "optB86b-vdW": 2.72}}, "agreement": "r²SCAN, PBEsol, RPBE and optB86b-vdW put its value against pure Hf from 4.50 to 5.04 eV, a spread of 11% of r²SCAN's value.", "in r²SCAN": {"guest's nearest atoms' distances, Å": {"N": [2.02, 2.02, 2.02, 2.03, 2.03, 2.03]}, "guest's Bader charge, e": 2.75, "guest's Bader volume, Å³": 4.4, "guest's moment, μB": 0.0, "relaxation volume, Å³": -5.3, "those distances in the perfect crystal, Å": {"N": [2.26, 2.26, 2.26, 2.26, 2.26, 2.26]}, "guest's distance from the site, Å": 0.0, "largest move of a host atom, Å": 0.24, "strain energy of the fixed cell, eV": 0.02, "atoms around the guest (x y z from it, Å)": "N 2.02 0.00 0.00; N 0.00 0.00 -2.02; N 0.00 -2.02 0.00; N 0.00 2.03 0.00; N 0.00 0.00 2.03; N -2.03 0.00 0.00; Hf 2.26 0.00 -2.26; Hf 2.26 -2.26 0.00; Hf 0.00 2.26 -2.26; Hf 0.00 -2.26 2.26; Hf -2.26 2.26 0.00; Hf -2.26 0.00 2.26; Hf -0.01 -2.26 -2.26; Hf 2.26 2.26 0.01; Hf 2.26 0.00 2.26; Hf -2.26 0.00 -2.26; Hf -2.26 -2.26 0.00; Hf 0.00 2.26 2.26"}}, "on the N site": {"solution energy, eV": {"against pure N": {"r²SCAN": 5.93, "PBEsol": 5.97, "RPBE": 4.99, "optB86b-vdW": 5.94}, "Hf-rich (where N vacancies cost nothing)": {"r²SCAN": 2.6, "PBEsol": 2.56, "RPBE": 2.44, "optB86b-vdW": 2.5}, "N-rich (where Hf vacancies cost nothing)": {"r²SCAN": 3.48, "PBEsol": 4.46, "RPBE": 3.21, "optB86b-vdW": 4.16}}, "agreement": "r²SCAN, PBEsol, RPBE and optB86b-vdW put its value against pure N from 4.99 to 5.97 eV, a spread of 17% of r²SCAN's value.", "in r²SCAN": {"guest's nearest atoms' distances, Å": {"Hf": [2.39, 2.39, 2.39, 2.39, 2.39, 2.39]}, "guest's Bader charge, e": -1.81, "guest's Bader volume, Å³": 18.0, "guest's moment, μB": 0.0, "relaxation volume, Å³": 13.8, "those distances in the perfect crystal, Å": {"Hf": [2.26, 2.26, 2.26, 2.26, 2.26, 2.26]}, "guest's distance from the site, Å": 0.0, "largest move of a host atom, Å": 0.13, "strain energy of the fixed cell, eV": 0.11, "atoms around the guest (x y z from it, Å)": "Hf 2.39 0.00 0.00; Hf 0.00 2.39 0.00; Hf 0.00 0.00 2.39; Hf -2.39 0.00 0.00; Hf 0.00 0.00 -2.39; Hf 0.00 -2.39 0.00; N -2.30 2.30 0.00; N 2.30 0.00 -2.30; N 0.00 2.30 -2.30; N -2.30 0.00 2.30; N 0.00 -2.30 2.30; N 2.30 -2.30 0.00; N -2.30 0.00 -2.30; N 2.30 2.30 0.00; N 0.00 2.30 2.30; N 0.00 -2.30 -2.30; N 2.30 0.00 2.30; N -2.30 -2.30 0.00"}}, "added, as an interstitial": {"solution energy, eV": {"r²SCAN": 7.35, "PBEsol": 7.51, "RPBE": 6.89, "optB86b-vdW": 7.39}, "agreement": "r²SCAN, PBEsol, RPBE and optB86b-vdW put it from 6.89 to 7.51 eV, a spread of 8% of r²SCAN's value.", "in r²SCAN": {"form": "The guest is on a site of N, 0.02 Å from its centre. An atom of N lies off the sites, 1.71 Å from the guest.", "guest's nearest atoms' distances, Å": {"N": [1.71]}, "guest's Bader charge, e": -0.7, "guest's Bader volume, Å³": 14.7, "guest's moment, μB": 0.0, "relaxation volume, Å³": 22.7, "atoms around the guest (x y z from it, Å)": "N 0.99 0.99 -0.99; Hf -2.38 0.00 0.00; Hf 0.00 -2.38 0.00; Hf 0.00 0.00 2.38; Hf -0.04 2.46 0.06; Hf 2.46 -0.04 0.06; Hf -0.05 -0.05 -2.46; N 0.02 -2.30 2.30; N -2.30 0.02 2.30; N -2.30 -2.30 -0.02; N -2.29 2.33 -0.01; N 2.33 -2.29 -0.01; N -2.29 0.02 -2.33; N 0.02 -2.29 -2.33; N 2.33 0.01 2.30; N 0.01 2.33 2.30; N -0.15 2.44 -2.44; N 2.44 -0.15 -2.44; N 2.44 2.44 0.15", "strain energy of the fixed cell, eV": 0.31}}}, "compared": {"Hf-rich (where N vacancies cost nothing)": {"lowest of these sites": {"r²SCAN": "N site", "PBEsol": "N site", "RPBE": "N site", "optB86b-vdW": "N site"}, "each route's highest saddle over the guest on its lowest site, or in a pair with a vacancy where that lies lower, eV": {"as an interstitial": {"r²SCAN": 8.29, "PBEsol": 8.34, "RPBE": 7.69, "optB86b-vdW": 8.23}, "by Hf vacancies": {"r²SCAN": 5.39, "PBEsol": 6.6, "RPBE": 4.8, "optB86b-vdW": 6.36}, "by N vacancies": {"r²SCAN": 3.5, "PBEsol": 3.62, "RPBE": 3.39, "optB86b-vdW": 3.55}}, "such a pair's depth under the lowest site, with its vacancy paid for and with no clusters, eV": {"on N sites": {"r²SCAN": 0.21, "PBEsol": 0.23, "RPBE": 0.2, "optB86b-vdW": 0.23}}, "lowest of these routes": {"r²SCAN": "by N vacancies", "PBEsol": "by N vacancies", "RPBE": "by N vacancies", "optB86b-vdW": "by N vacancies"}}, "N-rich (where Hf vacancies cost nothing)": {"lowest of these sites": {"r²SCAN": "N site", "PBEsol": "Hf site", "RPBE": "N site", "optB86b-vdW": "Hf site"}, "each route's highest saddle over the guest on its lowest site, or in a pair with a vacancy where that lies lower, eV": {"as an interstitial": {"r²SCAN": 7.32, "PBEsol": 8.62, "RPBE": 6.86, "optB86b-vdW": 8.03}, "by Hf vacancies": {"r²SCAN": 2.65, "PBEsol": 3.08, "RPBE": 2.44, "optB86b-vdW": 2.85}, "by N vacancies": {"r²SCAN": 4.3, "PBEsol": 7.7, "RPBE": 4.09, "optB86b-vdW": 6.67}}, "such a pair's depth under the lowest site, with its vacancy paid for and with no clusters, eV": {"on Hf sites": {"r²SCAN": 0.12, "PBEsol": 0.21, "RPBE": 0.13, "optB86b-vdW": 0.24}}, "lowest of these routes": {"r²SCAN": "by Hf vacancies", "PBEsol": "by Hf vacancies", "RPBE": "by Hf vacancies", "optB86b-vdW": "by Hf vacancies"}}}, "notes_on_the_results": {"doubts": ["The route by Hf vacancies has doubts, which its own record lists."]}, "run_times": ["r²SCAN relaxation of the perfect supercell, in our DFT code (128 atoms): 129 s on 16 vCPUs (AMD EPYC).", "r²SCAN single points at the full cutoff, on the fine mesh with a search for lower electronic states, and on the coarse mesh, in our DFT code, 5 runs (128 to 129 atoms): 49 to 60 s each on one H100.", "single points in PBEsol, RPBE, optB86b-vdW, in our DFT code, 4 runs (128 to 129 atoms): 206 to 4,891 s each on 8 vCPUs (AMD EPYC, Intel Xeon).", "relaxations of a reference crystal or molecule in each functional, in our DFT code, 8 runs (2 to 8 atoms): 6 to 22 s each on 8 vCPUs (AMD EPYC).", "a search for single sites' forms with the learned potential PET-OMat-S 1.0, which only proposes structures, 2 runs (128 atoms): 49 to 129 s each on 4 vCPUs (AMD EPYC).", "r²SCAN relaxations of one site, in our DFT code, 2 runs (128 atoms): 230 to 234 s each on 8 vCPUs (AMD EPYC).", "r²SCAN single points at the full cutoff, on the fine mesh with a search for lower electronic states, and on the coarse mesh, in our DFT code, 2 runs (128 to 129 atoms): 772 to 1,520 s each on 32 vCPUs (AMD EPYC 9755, Intel Xeon).", "a search for forms and paths with the learned potential PET-OMat-S 1.0, which only proposes structures (129 atoms): 1,961 s on 8 vCPUs (AMD EPYC).", "a stretch of the search for the lowest path, which is many r²SCAN relaxations and elastic bands, in our DFT code, 7 runs (129 atoms): 6 to 4,320 s each on 16 vCPUs (AMD EPYC, Intel Xeon).", "a search for forms and paths with the learned potential PET-MAD-S 1.6, which only proposes structures (129 atoms): 5,811 s on 8 vCPUs (AMD EPYC).", "single points in HSE06, in our DFT code (129 atoms): 87 s on one H100."]}